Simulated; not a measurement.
{"formula": "Li2EuSiS4", "space_group": "I-42m", "property": "magnetocrystalline anisotropy and orbital moments", "method": {"name": "r²SCAN with spin–orbit coupling, in the projected form, by second variation, and then self-consistently", "program": "dft", "known_error": "On insulators of Gd and Eu in our tests, the results that passed our checks missed the measured anisotropy by up to 0.4 meV for each such atom. r²SCAN has no unique form for spins that can tilt. On 60 random magnets with small cells, in the DFT code but with older PAW data and coarser k-meshes, the spin–orbit part in its multicollinear form, which we trust less, differed from the projected form's by a median of 21%, and had the other sign for 6."}, "notes": ["These values belong to the calculated collinear order, which may well not be the real one, and another order would have others.", "A half-filled f shell has next to no orbital moment, so its own anisotropy is small. In our tests on gadolinium and on compounds of it and of europium, the results that passed our checks missed the measured anisotropy by up to 0.4 meV for each such atom in insulators, in r²SCAN, and by up to 1.8 in metals, in PBEsol. Semilocal functionals put europium's filled f levels too high, so where they come near the Fermi level the miss can be larger. In our tests on its compounds they mostly came so near that no result passed them.", "The anisotropy is for 0 K, and includes the dipolar energy. We haven't tested the orbital moments against measurements.", "The remaining notes are on the crystal's structure and ground state.", "r²SCAN can make the volume of a compound of divalent Eu 5% too small.", "r²SCAN puts europium's filled 4f states too high, so the real gap may be much wider than r²SCAN's.", "r²SCAN can choose the wrong magnetic order, or give one to a crystal that really has none."], "caution": "The crystal's structure or ground state is in some doubt; see the notes after the results.", "values": {"anisotropy_constant_MJ_per_m3": -0.54, "anisotropy_energy_meV_per_magnetic_atom": -0.54, "easy_plane_at_right_angles_to": "c", "direction_is_clear_of_the_known_error": true, "field_that_turns_it_out_of_the_plane_T": 2.7, "spin_magnetisation_T": 0.51, "orbital_moments_μB": {"spins along c": {"Eu": -0.009}, "spins along a": {"Eu": -0.019}}}, "structure": {"cell": {"a": 6.477, "c": 7.636}, "sites": [["Li", "4d", 0, 0.5, 0.25], ["Eu", "2a", 0, 0, 0], ["Si", "2b", 0, 0, 0.5], ["S", "8i", 0.1914, 0.1914, 0.3416]], "relaxed_in": "r²SCAN", "starting_structure": "a calculated one, made by putting other elements into a structure from the Materials Project or the Crystallography Open Database and relaxing it with the learned potential PET-OMat"}, "ground_state": {"method": "r²SCAN", "program": "dft", "energy_above_hull_meV_per_atom": 0, "magnetic_order": "ferromagnetic", "kind_of_order_is_decided_in_this_method": false}, "notes_on_the_results": {"notes": ["Spin–orbit coupling is added to the collinear state by second variation, and then self-consistently. In r²SCAN the spin moments within atomic spheres are Eu 6.89 μB. Without spin–orbit coupling, and on a rough k-mesh, the gap is about 1.1 eV. With the coupling, the narrowest in the self-consistent runs is 0.51 eV.", "The spins lie in the plane at right angles to c. Along c they cost 0.54 meV per magnetic atom more, so K = −0.54 MJ/m³, to within about 0.01 from the k-points and their smearing.", "In meV per magnetic atom, the energy along a less that along c is made of −0.51 from spin–orbit coupling in second variation, −0.03 from making it self-consistent and +0.00 from the dipolar fields between the atoms (without a sample's shape). Half the change in each element's spin–orbit energy is Li +0.00, Eu −0.52, Si +0.00, S +0.00. That splits what two elements cause together equally between them, and would add up to the first part if second order were exact.", "Orbital moments are means over a site's atoms, projected on orthogonalised (Löwdin) atomic orbitals, in second variation, and positive where parallel to the atom's spin.", "As a magnet it has no easy axis, and so no magnetic hardness.", "The dipolar part is summed over the spin density of the run without spin–orbit coupling. It leaves out each atom's field on itself, taking an atom to be all the points that lie nearest to it.", "In its projected form, r²SCAN sees the spin density only along the direction that is being tested, so a tilt of the spins away from that direction has no exchange field.", "The finest k-mesh has 1,000 points, with a smearing of 0.05 eV. The directions are compared by their free energies at that smearing. The PAW data and the cutoff, of 363 eV, are the defaults of the DFT code.", "The remaining notes are on the crystal's structure and ground state.", "The magnetic order is undecided, since the lowest states are too close to rank with confidence.", "The gap depends on the order: in r²SCAN and on the same k-points, another state, with opposed spins and no net moment, has a gap that is 0.10 eV wider."]}, "run_times": {"this_property": ["r²SCAN single point (8 atoms, 5×5×5 k-mesh, spin-polarised): 14 s on 8 vCPUs (Intel Xeon).", "NumPy and SciPy, dipolar sum over the spin density: 4 s on 8 vCPUs (Intel Xeon).", "r²SCAN single point with force-theorem magnetic anisotropy, continued from the converged state (8 atoms, 5×5×5 k-mesh, 10×10×10 k-mesh for the non-self-consistent bands, spin-polarised): 75 s on 8 vCPUs (Intel Xeon).", "r²SCAN+SOC single point, 2 runs (8 atoms, 10×10×10 k-mesh, non-collinear): 92 s to 2.9 min each on 8 vCPUs (Intel Xeon).", "Together these used 48 vCPU-minutes."]}}